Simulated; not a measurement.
{"formula": "Sc4Hf3O12", "space_group": "P-1", "property": "band gap", "method": {"name": "HSE06, without phonons or spin–orbit coupling, but for the values that name the coupling", "program": "dft"}, "notes": ["The change that spin–orbit coupling makes to the gap is from HSE06 made self-consistent with it.", "Coordinates of k are in the reciprocal axes of the conventional cell."], "values": {"band_gap_eV": 6.02, "gap_type": "indirect", "valence_top_at": "Γ", "conduction_bottom_at": "zone-boundary point k = (0.5, −0.5, 0)", "least_direct_gap_eV": 6.09, "least_direct_gap_at": "zone-boundary point k = (0.5, −0.5, 0)", "band_gap_with_spin_orbit_eV": 6.01, "least_direct_gap_with_spin_orbit_eV": 6.09}, "structure": {"cell": {"a": 6.156, "b": 6.152, "c": 12.214, "alpha": 99.41, "beta": 99.34, "gamma": 99.7}, "sites": [["Sc", "2i", 0.1051, 0.1363, 0.4059], ["Sc", "2i", 0.1786, 0.3945, 0.6814], ["Sc", "2i", 0.1873, 0.3926, 0.1798], ["Sc", "2i", 0.3585, 0.6789, 0.9456], ["Hf", "2i", 0.1112, 0.1402, 0.9058], ["Hf", "2i", 0.3579, 0.6827, 0.4442], ["Hf", "2i", 0.496, 0.9945, 0.7509], ["O", "2i", 0.0702, 0.4188, 0.8405], ["O", "2i", 0.0814, 0.8247, 0.9639], ["O", "2i", 0.084, 0.8217, 0.4634], ["O", "2i", 0.0848, 0.4222, 0.3415], ["O", "2i", 0.1743, 0.0621, 0.7116], ["O", "2i", 0.1828, 0.0558, 0.2004], ["O", "2i", 0.3179, 0.4151, 0.0374], ["O", "2i", 0.3241, 0.4266, 0.5403], ["O", "2i", 0.4022, 0.6765, 0.7783], ["O", "2i", 0.4069, 0.6833, 0.2817], ["O", "2i", 0.4396, 0.0953, 0.911], ["O", "2i", 0.4445, 0.0917, 0.4118]], "relaxed_in": "r²SCAN", "starting_structure": "a calculated one from the Materials Project"}, "ground_state": {"method": "r²SCAN", "program": "dft", "energy_above_hull_meV_per_atom": 15, "band_gap_eV": 4.78, "band_gap_with_spin_orbit_eV": 4.77, "magnetic_order": "none"}, "notes_on_the_results": {"on_the_method": {"known_error": "In our tests on 19 crystals other than halides to which it gave over 6 eV, HSE06 missed the measured gap, mostly an edge of absorption, by 0.65 eV on average, and was usually too narrow."}}, "run_times": {"this_property": ["HSE06 single point with band energies, 2 runs (38 atoms): 32 s (12 k-points, bands at 1 k-point) and 59 s (18 k-points, bands at 9 k-points) on 16 vCPUs (AMD EPYC).", "HSE06+SOC single point with band energies (38 atoms, 12 k-points, bands at 1 k-point): 12 min on 8 vCPUs (AMD EPYC).", "Together these used 1.9 vCPU-hours."]}}